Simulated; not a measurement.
{"formula": "K2AgSbS4", "space_group": "Pnn2", "property": "self-trapping of a carrier as a small polaron", "of": {"carrier": "hole"}, "method": {"name": "r²SCAN+rVV10 supercell at one k-point, searched from several distortions in PBEsol, with the carrier's self-interaction avoided by taking its energy from an orbital of the distorted, neutral cell and its forces from a run with a twentieth of it, and corrected for the cell's size", "program": "VASP 6.6.1, with our DFT code for the permittivities, and pydefect 0.10.1 for the correction", "known_error": "In 34 cases in oxides and halides, of which only three were free holes, it agreed with measurement on whether a carrier traps itself."}, "notes": ["The supercell has 64 atoms, and its images lie 12.9 Å apart. In that cell, at one mean-value k-point, away from Γ, VASP relaxed six starting distortions with PBEsol, and then with r²SCAN+rVV10 the two lowest that stayed localised. In r²SCAN+rVV10, at that k-point, the undistorted cell's highest filled orbital is 54% on S and 42% on Ag, counting only what lies within spheres about the atoms. The hole's level is the energy of the highest filled orbital of the distorted, neutral cell.", "The values leave out spin–orbit coupling.", "The remaining notes are on the crystal's structure and ground state.", "r²SCAN+rVV10 puts Cu's and Ag's filled d levels too high, so such a compound's gap is typically 0.6 to 1.1 eV too narrow, and can close."], "caution": "Some of these results are doubtful; see the notes after them.", "values": {"trapping_energy_eV": null}, "structure": {"cell": {"a": 10.212, "b": 10.494, "c": 7.852}, "sites": [["K", "2a", 0, 0, 0], ["K", "2b", 0, 0.5, 0.3376], ["K", "4c", 0.2548, 0.2291, 0.4994], ["Ag", "2a", 0, 0, 0.5125], ["Ag", "2b", 0, 0.5, 0.7968], ["Sb", "4c", 0.2281, 0.7742, 0.5001], ["S", "4c", 0.0449, 0.7974, 0.3196], ["S", "4c", 0.075, 0.2783, 0.8438], ["S", "4c", 0.2145, 0.9486, 0.6881], ["S", "4c", 0.2182, 0.577, 0.64]], "relaxed_in": "r²SCAN+rVV10", "starting_structure": "a measured one from the Crystallography Open Database"}, "ground_state": {"method": "r²SCAN+rVV10", "program": "our DFT code", "energy_above_hull_meV_per_atom": 2, "magnetic_order": "none"}, "notes_on_the_results": {"notes": ["The numbers below aren't settled, and the hole may not be trapped at all, since it is spread over many atoms, and bound only by the correction for the cell's size.", "A localised hole gains only 0.04 eV over a free one at the valence-band top, which is too little to tell whether it traps itself. Its level lies 0.29 eV above that edge, and the distortion costs 0.25 eV of that. But here the hole lies on a row of Ag atoms, 8.31 Å apart, that runs right through the supercell and its images, though the correction for the cell's size takes it for a point charge. So its shape and its level's depth can't be trusted, and its gain is probably too large. In Ca₃SrO₄, the one oxide whose holes we tested for this, in PBEsol, larger cells lowered the gain by up to 0.1 eV.", "22% of its orbital is on one Ag, with 21% on another Ag and 52% in all on eight S, up to 8.3 Å away. The first Ag's 4 bonds to S, of 2.47 to 2.67 Å, shorten by between 0.00 and 0.06 Å.", "These energies already include pydefect's correction for the cell's small size, mostly for the ions' polarisation beyond it. It lowers the hole's energy by 0.14 eV and deepens its level by 0.29 eV, but those parts depend on the supercell, and only the totals belong to the crystal. The correction uses a high-frequency permittivity of 4.3 to 4.8 by axis, and a static permittivity of 8.4 to 8.9 by axis.", "Other starting structures left the hole on a single Ag (one with 4 S neighbours), 0.22 eV higher. Starting from a distortion around S didn't leave the hole there in PBEsol. A lower state may have been missed, since the starting structures covered two of the four sites of S.", "Hopping barrier: not settled, since at a hop's midpoint the carrier spreads too far for this cell to show whether it is still bound."]}, "run_times": {"this_property": ["Our DFT code, r²SCAN single point (32 atoms, 3×3×3 k-mesh): 34 s on 4 vCPUs (AMD EPYC).", "Our DFT code, r²SCAN single point (32 atoms, 54 k-points): 22 s on 16 vCPUs (AMD EPYC).", "Our DFT code, r²SCAN single point with band energies, 2 runs (32 atoms, 3×3×3 k-mesh): 25 s (bands at 15 k-points) and 43 s (bands at 47 k-points) on 16 vCPUs (AMD EPYC).", "Our DFT code, r²SCAN DFPT Γ-point phonons, permittivity and Born charges with their ground state (32 atoms, 24 k-points, further k-points of its own for the field's response): 3.7 min on 16 vCPUs (AMD EPYC).", "pydefect, finite-size charge corrections, 8 runs: 2 to 3 s each on 4 vCPUs (Intel Xeon), summing to 17 s."]}}